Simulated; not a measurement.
{"formula": "K2PaBr2Cl4", "space_group": "I4/mmm", "property": "magnetic ground state among collinear orders", "method": {"name": "r²SCAN+rVV10", "program": "dft", "known_error": "On compounds of Ce, Yb and the actinides in our tests, it told rightly whether a magnet has a net moment or is an antiferromagnet in 29 of 41, and gave moments to 30 of 43 that have no magnetic order. Its competing phases and elements may have used any of our builds. Put on one zero, their energies agreed within 0.13 meV per atom in nine of ten, but about one magnetic run in fifty ended in another state."}, "notes": ["The moments are spins alone, and a site's is that within a sphere whose radius is about 0.4 of its atom's shortest bond.", "The values with spin–orbit coupling rest on a further run, with no atom moved and the spins started along c. All the others leave it out.", "Few compounds of Pa have been made, so a missing competing phase is likelier than usual.", "A partly filled 5f shell has several states in r²SCAN, and a calculation can end in one that is up to 0.1 eV per atom above the lowest, with another gap and another ranking of the magnetic orders.", "The moments on protactinium are the spins alone, without the orbital moment, which opposes the spin and is usually as large or larger. The real moments on protactinium, and their order, may be quite different, or they may vanish.", "r²SCAN puts the filled 5f levels of protactinium too high and the empty ones too low, so the real gap may be much wider than r²SCAN's, as it was by 1.5 to 2 eV in our tests of three dioxides.", "With spin–orbit coupling a gap in r²SCAN+rVV10 is usually too narrow, so it needn't be nearer the real one than the gap without."], "caution": "Some of these results are doubtful; see the notes after them.", "values": {"magnetic_order": "ferromagnetic", "kind_of_order_is_decided_in_this_method": false, "net_moment_μB_per_formula_unit": 1.0, "magnetisation_T": 0.041, "site_moments_μB": {"Pa": 0.91}, "with_spin_orbit": {"sizes_of_spin_moments_μB": {"Pa": 0.84}, "net_spin_moment_μB_per_formula_unit": 0.94}, "without_it_on_the_same_k_points": {"sizes_of_spin_moments_μB": {"Pa": 0.91}, "net_spin_moment_μB_per_formula_unit": 1.0}, "list_of_orders": [{"order": "spins opposed in none of the Pa–Pa pairs at 7.25 Å and all at 7.46 Å", "energy_meV_per_magnetic_atom": -0.2}, {"order": "spins opposed in all of the Pa–Pa pairs at 7.25 Å and half at 7.46 Å", "energy_meV_per_magnetic_atom": -0.2}, {"order": "spins opposed in half of the Pa–Pa pairs at 7.25 Å and half at 7.46 Å", "energy_meV_per_magnetic_atom": -0.1}, {"order": "parallel spins", "energy_meV_per_magnetic_atom": 0}]}, "structure": {"cell": {"a": 7.254, "c": 10.837}, "sites": [["K", "4d", 0, 0.5, 0.25], ["Pa", "2a", 0, 0, 0], ["Br", "4e", 0, 0, 0.2589], ["Cl", "8h", 0.2551, 0.2551, 0]], "relaxed_in": "r²SCAN+rVV10", "starting_structure": "a calculated one from the Alexandria database"}, "ground_state": {"method": "r²SCAN+rVV10", "program": "dft", "energy_above_hull_meV_per_atom": 39}, "notes_on_the_results": {"notes": ["By their coarse meshes of k-points, the list's energies can be several meV off.", "The magnetic order is undecided, since the lowest states are too close to rank with confidence. One of them has opposed spins and no net moment, and the values are for another. The spins lie 7.3 Å or more apart and hardly couple, so they would be paramagnetic at all but the lowest temperatures.", "No state is clearly lower than this one, of those found from five collinear starts. The list's distances and energies, per Pa, are from rougher runs with fewer k-points, on the structure relaxed from parallel spins. With the full k-points, and relaxed only where that promised a gain, the best other state lies 0.2 meV per Pa lower. That is so slight that parallel spins are shown by convention. The gap depends on the order: in r²SCAN+rVV10 and on the same k-points, another state, with opposed spins and no net moment, has a gap that is 0.08 eV wider. The list leaves out the state without moments, which lies at +588."]}}